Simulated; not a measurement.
{"formula": "Li3CrF6", "space_group": "Pna2_1", "property": "orbital make-up of the electronic states", "method": {"name": "r²SCAN+U (U = 1 eV on Cr), with Löwdin's projections of the states", "program": "our DFT code", "known_error": "In our tests on eleven compounds of Cr to Ni, VASP's U, which acts on other orbitals than our DFT code's, gave the d states 1 to 9 points more of the valence edge, in one made the lowest empty state another band's, and moved the d states' centre up by up to 0.4 eV and the anion's p down by up to 0.6 in the five where those were compared, while another choice of orbitals often changes a share by 10 to 60% of itself."}, "notes": ["Our DFT code projects the states on free atoms' orbitals, made orthogonal by Löwdin's method, and our own script averages over energy, so counts and shares are approximate.", "A shell's centre is the mean energy of the middle 80% of its filled states, over all its element's atoms, and its marks are the means around their 10% and 90% points. Its count includes its share of the bonds, so a formally empty shell has one too.", "What a shell has below the lowest energy that is counted, as in the 2s bands of N, O and F, is left out, so its count can be short.", "Energies are from the valence-band top, and states are counted down to −12 eV. A shell may have gaps between its marks, so its centre is a mean and needn't be a level. Weight in a distant band can pull a mark far out, and the centre too.", "The U lowers the filled states of the shell that it acts on and raises the empty ones, so these figures depend on its size.", "The shares of the highest filled and the lowest empty state are means over any states that are degenerate with them. Those within 0.3 eV can differ, since a flatter band nearby can outweigh that state.", "The rest of the states lies in shells that aren't named, such as most elements' outer s, or in no orbital, as between the atoms. Most metals' empty p shells aren't projected on, so their neighbours' counts and shares take in part of that weight.", "The remaining notes are on the crystal's structure and ground state.", "In our tests on five chlorides and bromides, the gap in r²SCAN with a U was up to 1.5 eV too narrow. We have tested no fluoride, whose gap may be several eV too narrow.", "r²SCAN+U can choose the wrong magnetic order, or give one to a crystal that really has none."], "caution": "The crystal's structure or ground state is in some doubt; see the notes after the results.", "values": {"filled_shells": {"Cr 3d": {"electrons_per_atom": 3.9, "centre_eV": -1.97, "lower_mark_eV": -5.1, "upper_mark_eV": 0.0}, "F 2p": {"electrons_per_atom": 5.7, "centre_eV": -3.58, "lower_mark_eV": -5.0, "upper_mark_eV": -2.4}}, "shares_within_0.3_eV_of_the_valence_band_top_percent": {"Cr 3d": 70, "F 2p": 26, "the rest": 4}, "shares_within_0.3_eV_of_the_conduction_band_bottom_percent": {"Cr 3d": 74, "F 2p": 20, "the rest": 6}, "shares_of_the_highest_filled_state_percent": {"Cr 3d": 69, "F 2p": 29, "the rest": 2}, "shares_of_the_lowest_empty_state_percent": {"Cr 3d": 74, "F 2p": 19, "the rest": 7}}, "structure": {"cell": {"a": 9.502, "b": 8.375, "c": 4.971}, "sites": [["Li", "4a", 0.1018, 0.0522, 0], ["Li", "4a", 0.1257, 0.6399, 0.4914], ["Li", "4a", 0.1489, 0.4492, 0.9971], ["Cr", "4a", 0.1286, 0.2606, 0.4977], ["F", "4a", 0.01, 0.4166, 0.6735], ["F", "4a", 0.0221, 0.256, 0.1716], ["F", "4a", 0.0229, 0.0923, 0.6529], ["F", "4a", 0.2299, 0.4398, 0.3516], ["F", "4a", 0.2395, 0.2666, 0.817], ["F", "4a", 0.249, 0.1111, 0.317]], "relaxed_in": "r²SCAN+U (U = 1 eV on Cr)", "starting_structure": "a calculated one from the Materials Cloud three-dimensional crystals database, as copied in the data set Massive Atomic Diversity"}, "ground_state": {"method": "r²SCAN+U", "program": "our DFT code", "energy_above_hull_meV_per_atom": 0, "magnetic_order": "antiferromagnetic", "kind_of_order_is_decided_in_this_method": false}, "notes_on_the_results": {"notes": ["The remaining notes are on the crystal's structure and ground state.", "The magnetic order is undecided, since the lowest states are too close to rank with confidence."]}, "run_times": {"this_property": ["Our DFT code, r²SCAN+U single point with density of states (40 atoms, 45 k-points, 462-point k-mesh for the density of states, spin-polarised): 6.0 min on 16 vCPUs (AMD EPYC)."]}}